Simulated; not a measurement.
{"series": "Defects on Ga's site in GaP, at a charge of +1, as scatterers of heat", "what_changes": "the guest", "about": "These values are gathered from the members' own records, and the series may have further members that aren't given here. A pair of members is compared in the methods that have both. The methods disagree on it if two put it in opposite orders, each by more than any stated margin, and it's otherwise too close to tell if one is within that margin. Signs are counted likewise. A percentage is null where the mean size is within the margin. Agreement between methods doesn't show that they're right.", "quantities": [{"quantity": "the thermal resistivity that 1e20 defects per cm³ add at 300 K, in m K/kW", "methods_and_checks": ["Each value is from VASP's force constants in that method, our T-matrix for one defect, and phono3py's Boltzmann equation, with our own sum over the three lowest branches. HSE06 and PBEsol take part of their force constants from r²SCAN, so the three aren't independent. Scattering by free carriers is left out, and for dopants that give them the measured added resistivity is typically four times r²SCAN's. For other impurities r²SCAN's is typically off by a factor of 1.6, either way. Both missed our pass mark of 1.5. Defects nearly always lower the conductivity, so the tally of signs says little here."], "members": [{"member": "C", "r²SCAN": 7.49, "HSE06": 7.6, "PBEsol": 8.29}, {"member": "Si", "r²SCAN": 4.15, "HSE06": 4.1, "PBEsol": 4.57}, {"member": "Ti", "r²SCAN": 10.4, "HSE06": 10.2, "PBEsol": 13.2}, {"member": "Ge", "r²SCAN": 0.784, "HSE06": 0.787, "PBEsol": 0.949}, {"member": "Zr", "r²SCAN": 16.2, "HSE06": 15.7, "PBEsol": 18.3}, {"member": "Mo", "r²SCAN": 5.8, "HSE06": 6.19, "PBEsol": 7.4}, {"member": "Ru", "r²SCAN": 2.76, "HSE06": 2.76, "PBEsol": 3.8}, {"member": "Sn", "r²SCAN": 7.52, "HSE06": 7.17, "PBEsol": 7.69}, {"member": "Hf", "r²SCAN": 22.3, "HSE06": 21.5, "PBEsol": 23.0}, {"member": "W", "r²SCAN": 17.6, "HSE06": 17.3, "PBEsol": 17.9}], "agreement": {"all methods": {"on_each_member's_sign": {"agree": 10, "disagree": 0}, "on_each_pair's_order": {"agree": 43, "disagree": 2}}, "HSE06 against r²SCAN": {"on_each_member's_sign": {"agree": 10, "disagree": 0}, "on_each_pair's_order": {"agree": 44, "disagree": 1}, "mean_difference": -0.17, "mean_absolute_difference_as_percent_of_the_mean_size": 2.8, "mean_absolute_difference_in_changes_between_members_as_percent_of_their_mean_size": 4.8}, "PBEsol against r²SCAN": {"on_each_member's_sign": {"agree": 10, "disagree": 0}, "on_each_pair's_order": {"agree": 43, "disagree": 2}, "mean_difference": 1.01, "mean_absolute_difference_as_percent_of_the_mean_size": 10.6, "mean_absolute_difference_in_changes_between_members_as_percent_of_their_mean_size": 12.3}}}, {"quantity": "the fall in the conductivity, as a mean over directions, at 300 K with 1e20 defects per cm³, in per cent", "methods_and_checks": ["Each value is from VASP's force constants in that method, our T-matrix for one defect, and phono3py's Boltzmann equation, with our own sum over the three lowest branches. HSE06 and PBEsol take part of their force constants from r²SCAN, so the three aren't independent. Scattering by free carriers is left out, and for dopants that give them the measured added resistivity is typically four times r²SCAN's. For other impurities r²SCAN's is typically off by a factor of 1.6, either way. Both missed our pass mark of 1.5. Defects nearly always lower the conductivity, so the tally of signs says little here."], "members": [{"member": "C", "r²SCAN": 43.5, "HSE06": 46.2, "PBEsol": 44.9}, {"member": "Si", "r²SCAN": 29.9, "HSE06": 31.6, "PBEsol": 31.0}, {"member": "Ti", "r²SCAN": 51.6, "HSE06": 53.6, "PBEsol": 56.4}, {"member": "Ge", "r²SCAN": 7.5, "HSE06": 8.2, "PBEsol": 8.5}, {"member": "Zr", "r²SCAN": 62.5, "HSE06": 64.0, "PBEsol": 64.3}, {"member": "Mo", "r²SCAN": 37.3, "HSE06": 41.2, "PBEsol": 42.1}, {"member": "Ru", "r²SCAN": 22.1, "HSE06": 23.8, "PBEsol": 27.2}, {"member": "Sn", "r²SCAN": 43.6, "HSE06": 44.8, "PBEsol": 43.0}, {"member": "Hf", "r²SCAN": 69.6, "HSE06": 70.8, "PBEsol": 69.3}, {"member": "W", "r²SCAN": 64.4, "HSE06": 66.1, "PBEsol": 63.8}], "agreement": {"margin": 1.0, "all methods": {"on_each_member's_sign": {"agree": 10, "disagree": 0}, "on_each_pair's_order": {"agree": 42, "disagree": 0, "too_close_to_tell": 3}}, "HSE06 against r²SCAN": {"on_each_member's_sign": {"agree": 10, "disagree": 0}, "on_each_pair's_order": {"agree": 44, "disagree": 0, "too_close_to_tell": 1}, "mean_difference": 1.83, "mean_absolute_difference_as_percent_of_the_mean_size": 4.2, "mean_absolute_difference_in_changes_between_members_as_percent_of_their_mean_size": 4.1}, "PBEsol against r²SCAN": {"on_each_member's_sign": {"agree": 10, "disagree": 0}, "on_each_pair's_order": {"agree": 42, "disagree": 0, "too_close_to_tell": 3}, "mean_difference": 1.85, "mean_absolute_difference_as_percent_of_the_mean_size": 5.0, "mean_absolute_difference_in_changes_between_members_as_percent_of_their_mean_size": 11.1}}}, {"quantity": "the guest's mean stiffness against being moved alone, as a change in per cent from that of the atom that it replaces", "methods_and_checks": ["Each value is from VASP's force constants in that method, our T-matrix for one defect, and phono3py's Boltzmann equation, with our own sum over the three lowest branches. HSE06 and PBEsol take part of their force constants from r²SCAN, so the three aren't independent. Scattering by free carriers is left out, and for dopants that give them the measured added resistivity is typically four times r²SCAN's. For other impurities r²SCAN's is typically off by a factor of 1.6, either way. Both missed our pass mark of 1.5."], "members": [{"member": "C", "r²SCAN": 10.0, "HSE06": 22.0, "PBEsol": 14.0}, {"member": "Si", "r²SCAN": 29.0, "HSE06": 30.0, "PBEsol": 27.0}, {"member": "Ti", "r²SCAN": 25.0, "HSE06": 21.0, "PBEsol": 24.0}, {"member": "Ge", "r²SCAN": 21.0, "HSE06": 22.0, "PBEsol": 18.0}, {"member": "Zr", "r²SCAN": 30.0, "HSE06": 26.0, "PBEsol": 29.0}, {"member": "Mo", "r²SCAN": 52.0, "HSE06": 45.0, "PBEsol": 61.0}, {"member": "Ru", "r²SCAN": 73.0, "HSE06": 69.0, "PBEsol": 81.0}, {"member": "Sn", "r²SCAN": 18.0, "HSE06": 18.0, "PBEsol": 15.0}, {"member": "Hf", "r²SCAN": 42.0, "HSE06": 38.0, "PBEsol": 41.0}, {"member": "W", "r²SCAN": 79.0, "HSE06": 74.0, "PBEsol": 90.0}], "agreement": {"margin": 2.0, "all methods": {"on_each_member's_sign": {"agree": 10, "disagree": 0}, "on_each_pair's_order": {"agree": 40, "disagree": 1, "too_close_to_tell": 4}}, "HSE06 against r²SCAN": {"on_each_member's_sign": {"agree": 10, "disagree": 0}, "on_each_pair's_order": {"agree": 40, "disagree": 1, "too_close_to_tell": 4}, "mean_difference": -1.4, "mean_absolute_difference_as_percent_of_the_mean_size": 11.1, "mean_absolute_difference_in_changes_between_members_as_percent_of_their_mean_size": 20.6}, "PBEsol against r²SCAN": {"on_each_member's_sign": {"agree": 10, "disagree": 0}, "on_each_pair's_order": {"agree": 43, "disagree": 0, "too_close_to_tell": 2}, "mean_difference": 2.1, "mean_absolute_difference_as_percent_of_the_mean_size": 11.3, "mean_absolute_difference_in_changes_between_members_as_percent_of_their_mean_size": 22.7}}}]}